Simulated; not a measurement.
{"formula": "Ba2CaTe3", "space_group": "P-3m1", "property": "point defect", "of": {"defect": "La on Ca's site"}, "method": {"name": "r²SCAN+rVV10 supercell at one k-point, searched from several starting structures in PBEsol, corrected for its size, and set against HSE06's band edges", "program": "VASP 6.6.1, with our DFT code for the band edges and the permittivity, and pydefect 0.10.1 for the correction"}, "notes": ["Charges from +1 to −3 were calculated, in a supercell of 48 atoms whose images lie 9.6 Å apart. There, at one mean-value k-point, away from Γ, VASP relaxed 20 defect structures with PBEsol, and then, with r²SCAN+rVV10, the best at each charge that the defect held. A relaxation stops, often at its first step in the second functional, once it is predicted to gain under 4 meV more in the first or 8 meV in the second, and that gain is counted. One that runs out of steps may have up to 50 meV left. The size correction (after Kumagai and Oba) uses a static permittivity of 11.4 to 11.5 by axis.", "The remaining notes are on the crystal's structure and ground state.", "The gap in r²SCAN+rVV10 is typically 20 to 30% too narrow, by our tests.", "With spin–orbit coupling a gap in r²SCAN+rVV10 is usually too narrow, so it needn't be nearer the real one than the gap without."], "caution": "Some of these results are doubtful; see the notes after them.", "values": {"host_band_gap_eV": 2.18, "stable_charges": [1, 0], "transition_levels": [{"charges": "+1/0", "above_valence_band_eV": null, "below_conduction_band_eV": null}], "formation_energy_with_fermi_level_at_valence_band_top_eV": {"+1": -1.86, "0": null, "-2": 5.02, "-3": 7.38}, "formation_energy_with_fermi_level_in_mid_gap_eV": -0.77, "growth_for_these_energies": {"favours_the_defect": "most", "chemical_potentials_from_elements_at_0_K_eV": {"La": -0.03, "Ca": -0.19}, "in_equilibrium_with": ["the phases into which the crystal would decompose, in its place", "solid CaTe from the Materials Project", "solid LaTe from the Materials Project"]}, "unpaired_electrons": {"+1": 0, "0": 1}}, "structure": {"cell": {"a": 4.797, "c": 11.804}, "sites": [["Ba", "2d", "1/3", "2/3", 0.3227], ["Ca", "1a", 0, 0, 0], ["Te", "1b", 0, 0, 0.5], ["Te", "2d", "1/3", "2/3", 0.8551]], "relaxed_in": "r²SCAN+rVV10", "starting_structure": "a calculated one from the Open Quantum Materials Database"}, "ground_state": {"method": "r²SCAN+rVV10", "program": "our DFT code", "energy_above_hull_meV_per_atom": 24, "magnetic_order": "none"}, "notes_on_the_results": {"notes": ["Aligned by the mean electrostatic potential, HSE06's valence-band top lies 0.25 eV below r²SCAN+rVV10's, and its conduction-band bottom 0.19 eV above r²SCAN+rVV10's, whose gap is 1.73 eV with the supercell's settings. These values leave out spin–orbit coupling, which narrows the ground state's gap by 0.24 eV. Unless it is said below, a deep level stays put while those edges move, so its depth changes by that edge's shift.", "It isn't known whether the defect can turn negative.", "At a charge of +1, it has 6 Te at 3.27 Å, where Ca had 6 Te at 3.26 Å. At a charge of 0, with one unpaired electron and 32% of the atoms' spin on one La, it has 6 Te at 3.29 Å, where Ca had 6 Te at 3.26 Å.", "These energies put the crystal 24 meV per atom above its competing phases of other formulas, which is within the functional's error, so it is taken as level with them, which narrows the chemical potentials' range or fixes them.", "The following capture's numbers are only for information, and aren't settled, since the energy of one of its two charges isn't. At a charge of 0 the defect can capture a hole from the valence-band top, which frees 2.02 eV. The atoms then move, by 1.5 amu^½ Å in mass-weighted distance, and give 0.10 eV to phonons, so the emission peaks at 1.92 eV. Of that relaxation, 0.03 eV is the correction for the cell's size, mostly for the ions' polarisation beyond it. The motion and its forces are only those within the cell. They relax too little within the cell for the phonons' energy to be told from noise, but by a classical estimate the band is 0.17 eV wide at half its height at 300 K. As it came, that energy is 16 meV, for a Huang–Rhys factor of 6.1, which is only for information. The two states' parabolas cross 9.5 eV up, which is the classical barrier to capture without light. Any error in HSE06's gap passes into these energies.", "Where La has a partly filled d or f shell, its levels are less sure, since r²SCAN misplaces such a shell. At a charge of −1 the extra electrons spread widely from each of the search's usual starting structures that settled in PBEsol, whose conduction band lies too low. So four distorted starting structures were relaxed again at a k-point where that band lies 0.68 eV higher. None gave a settled structure with those electrons localised in the gap. A DX centre isn't ruled out.", "At a charge of 0 the electron settles on La, whose empty 4f levels r²SCAN puts too low, so that charge's energy and levels aren't settled.", "These numbers aren't settled, and are only for information. With the Fermi level at the valence-band top, the formation energy came out at 0.16 eV at a charge of 0 and 2.47 eV at −1. Counted from the valence-band top, the runs put the level (+1/0) at 2.02 eV.", "With the Fermi level less than 1.86 eV above the valence-band top its energy is below zero, so it would form until it had pushed the Fermi level back.", "At a charge of −2 and −3, where it isn't stable, the last carriers may be the band's own, which only so small a cell holds near the defect. Only the nearest neighbours are listed, so longer bonds may be left out."], "on_the_method": {"known_error": "Twenty donors' levels were 0.15 eV from measured ones on average, but the seven deeper than 0.1 eV were 0.4 off and the worst 1.4; formation energies were 0.5 eV off for Schottky and Frenkel pairs, nearly all in halides, and a like calculation of neutral oxygen vacancies was 0.8 eV off."}}, "run_times": {"this_property": ["Our DFT code, r²SCAN single point, 2 runs (6 atoms): 6 s (50 k-points) and 13 s (243 k-points) on 4 vCPUs (AMD EPYC).", "Our DFT code, r²SCAN single point with band energies, 2 runs (6 atoms, 50 k-points): 10 s (bands at 20 k-points) and 15 s (bands at 52 k-points) on 4 vCPUs (AMD EPYC).", "Our DFT code, HSE06 single point with band energies (6 atoms, 50 k-points, bands at 1 k-point): 29 s on 16 vCPUs (AMD EPYC).", "Our DFT code, r²SCAN single point with band energies (6 atoms, 72 k-points, bands at 4 k-points): 6 s on 4 vCPUs (AMD EPYC).", "Our DFT code, r²SCAN DFPT Γ-point phonons, permittivity and Born charges with their ground state (6 atoms, 72 k-points, further k-points of its own for the field's response): 21 s on 16 vCPUs (AMD EPYC).", "pydefect, finite-size charge corrections, 31 runs: 2 to 4 s each on 4 vCPUs, summing to 74 s.", "Its runs, timed or not, include those on the perfect crystal, and any on an element, but not those behind its hull of competing phases."]}}